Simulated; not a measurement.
{"formula": "TiI2Cl", "space_group": "Cmcm", "property": "effective masses", "method": {"name": "r²SCAN+U+rVV10 without spin–orbit coupling or phonons, as the bare bands' conductivity masses, averaged over each edge's carriers at 300 K", "program": "The DFT code and BoltzTraP2 26.3.1"}, "notes": ["A carrier's mass is the harmonic mean over directions.", "The distance to the next band is the least at one k-point, among the states within 0.1 eV of the edge.", "Spin–orbit coupling on its heavy atoms can change the masses markedly.", "The moments are held in their order, which a real crystal may have lost at 300 K. Another order, even of nearly the same energy, can halve or double a heavy mass.", "These masses can depend strongly on the U, and with the same U two codes differed by a quarter in one of our tests. Real carriers in such a crystal may hop as small polarons, which are left out.", "The remaining notes are on the crystal's structure and ground state.", "In our tests on five chlorides and bromides, the gap in r²SCAN with a U was up to 1.5 eV too narrow.", "r²SCAN+U+rVV10 can choose the wrong magnetic order, or give one to a crystal that really has none.", "A U can give moments to a compound with one d electron that really has none, as it does the metal SrVO₃, and VO₂, whose ions really pair."], "caution": "Some of these results are doubtful; see the notes after them.", "values": {"electron_mass_mₑ": 3.6, "electron_masses_by_direction_mₑ": {"along a": 2.5, "along b": 4.5, "along c": 4.9}, "electron_density_of_states_mass_mₑ": 3.7, "effective_density_of_conduction_states_at_300_K_per_cm3": 1.8e+20, "distance_to_the_next_conduction_band_of_its_spin_eV": 0.0, "hole_mass_mₑ": 4.0, "hole_masses_by_direction_mₑ": {"along c": 1.5, "along a": 31, "along b": 34}, "hole_density_of_states_mass_mₑ": 8.6, "effective_density_of_valence_states_at_300_K_per_cm3": 6.3e+20, "distance_to_the_next_valence_band_of_its_spin_eV": 0.0}, "structure": {"cell": {"a": 12.828, "b": 6.533, "c": 6.354}, "sites": [["Ti", "4a", 0, 0, 0], ["I", "8g", 0.152, 0.1939, 0.25], ["Cl", "4c", 0, 0.7193, 0.25]], "relaxed_in": "r²SCAN+U+rVV10 (U = 1.4 eV on Ti)", "starting_structure": "a calculated one from the Open Quantum Materials Database"}, "ground_state": {"method": "r²SCAN+U+rVV10", "program": "dft", "energy_above_hull_meV_per_atom": 21, "magnetic_order": "antiferromagnetic"}, "notes_on_the_results": {"notes": ["The magnetic cell is twice as large as the crystal's primitive cell. That folds the bands, so the next band can be the same one, brought from another wavevector."], "on_the_method": {"known_error": "We have no test on magnets or on bands as narrow as its electrons' and holes', whose masses depend strongly on the functional and the U, and whose real carriers often hop as small polarons."}}, "run_times": {"this_property": ["r²SCAN+U+rVV10 single point with band energies, 7 runs (16 atoms, 64 k-points, spin-polarised): from 14 s (bands at 1 k-point) to 1.9 min (bands at 320 k-points) on 16 vCPUs (Intel Xeon), summing to 7.3 min.", "BoltzTraP2, band interpolation and Boltzmann transport (16 atoms, 16 bands, 454 irreducible k-points): 11 s on 4 vCPUs (Intel Xeon).", "Together these used 2.0 vCPU-hours."]}}